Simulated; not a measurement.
{"formula": "Ba3Au4", "space_group": "R-3", "property": "orbital make-up of the electronic states", "method": {"name": "r²SCAN, with Löwdin's projections of the states", "program": "our DFT code", "known_error": "In our tests on 61 crystals, our DFT code and VASP agreed within 0.05 eV on a centre and 1 point on a share nine times in ten, but another choice of orbitals often changes a share by 10 to 60% of itself, and typically moves a centre by 0.1 eV, or by 0.3 for an early metal's d and 0.7 for a metal's p."}, "notes": ["Our DFT code projects the states on free atoms' orbitals, made orthogonal by Löwdin's method, and our own script averages over energy, so counts and shares are approximate.", "A shell's centre is the mean energy of the middle 80% of its filled states, over all its element's atoms, and its marks are the means around their 10% and 90% points. Its count includes its share of the bonds, so a formally empty shell has one too.", "Energies are from the Fermi level, and states are counted down to −12 eV, or −17 for Ba 5p. A shell may have gaps between its marks, so its centre is a mean and needn't be a level. Weight in a distant band can pull a mark far out, and the centre too.", "Densities of states are of both spins, and are converged to about 5%, except beside narrow peaks and in dips. Those at the Fermi level are averaged over about 0.1 eV, so beside a steep edge they take in its tail.", "The rest of the states lies in shells that aren't named, such as most elements' outer s, or in no orbital, as between the atoms. Most metals' empty p shells aren't projected on, so their neighbours' counts and shares take in part of that weight.", "The empty d shell of Ba is projected on for the shares, and not for the counts.", "The d shell of Ba is wide enough to take in part of the neighbours' states, so its weight at the Fermi level can be too high.", "These states are calculated without spin–orbit coupling, which would split Au 5d and Ba 5p."], "caution": "The crystal's structure or ground state is in some doubt; see the notes after the results.", "values": {"filled_shells": {"Ba 5p": {"electrons_per_atom": 6.0, "centre_eV": -14.23, "lower_mark_eV": -14.5, "upper_mark_eV": -14.0}, "Au 5d": {"electrons_per_atom": 9.8, "centre_eV": -4.55, "lower_mark_eV": -5.1, "upper_mark_eV": -3.9}}, "states_at_the_fermi_level_per_eV_per_atom": 0.62, "mean_states_per_eV_per_atom_in_ranges_from_the_fermi_level": {"−1.5 to 0 eV": 0.2, "−0.3 to 0 eV": 0.46, "0 to 0.3 eV": 0.71, "0 to 1.5 eV": 0.82}, "shares_at_the_fermi_level_percent": {"Ba 5d": 63, "Au 5d": 3, "the rest": 34}, "states_at_the_fermi_level_per_eV_per_atom_of_its_element": {"Ba 5d": 0.91, "Au 5d": 0.036}}, "structure": {"cell": {"a": 15.003, "c": 6.617}, "sites": [["Ba", "18f", 0.0445, 0.2074, 0.2394], ["Au", "3a", 0, 0, 0], ["Au", "3b", 0, 0, 0.5], ["Au", "18f", 0.0529, 0.4459, 0.3911]], "relaxed_in": "r²SCAN", "starting_structure": "a calculated one, made by putting other elements into a structure from the Materials Project or the Crystallography Open Database and relaxing it with the learned potential PET-OMat"}, "ground_state": {"method": "r²SCAN", "program": "our DFT code", "energy_above_hull_meV_per_atom": 24, "magnetic_order": "none"}, "notes_on_the_results": {"notes": ["Within 1.5 eV of the Fermi level the density of states, per eV and atom and averaged over about 0.1 eV, is highest (1.07) at +1.10 eV. Within 1.5 eV of the Fermi level it is lowest (0.004) at −1.15 eV.", "The remaining notes are on the crystal's structure and ground state.", "Another structure of this formula, one built by analogy with a form of Ba₃PdAu₃, in space group Immm, lies 22 meV per atom below the crystal."]}, "run_times": {"this_property": ["Our DFT code, r²SCAN single point with density of states, 2 runs (14 atoms, 6×6×6 k-mesh, 11×11×11 k-mesh for the density of states): 2.2 to 2.5 min each on 16 vCPUs (Intel Xeon).", "Of these, the runs added for the analysis of the shells (methods run: r²SCAN) used 36 vCPU-minutes.", "Of these, the runs added for the analysis of the Fermi level (methods run: r²SCAN) used 40 vCPU-minutes.", "A calculation may also rest on runs that weren't added for it."]}}